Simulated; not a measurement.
{"formula": "BaAl2Si3O4N4", "space_group": "Cmc2_1", "property": "large polarons", "method": {"name": "r²SCAN, by Fröhlich's model and Feynman's solution of it, from the band masses, the Born charges and the vibrations at Γ", "program": "dft", "known_error": "In our tests on six simple semiconductors and halides, the electrons' coupling lay within 20% of the value that follows from measurements in five (listed by Devreese, arXiv:cond-mat/0004497) and was half of it in CuCl (whose measured phonon we took from memory), and holes, edges of d or f bands and compounds of Pb, Bi or Po weren't tested."}, "notes": ["The remaining notes are on the crystal's structure and ground state.", "The gap in r²SCAN is typically 20 to 30% too narrow, by our tests."], "caution": "Some of these results are doubtful; see the notes after them.", "structure": {"cell": {"a": 5.729, "b": 13.524, "c": 9.508}, "sites": [["Ba", "4a", 0, 0.0165, 0], ["Al", "4a", 0, 0.2873, 0.0377], ["Al", "4a", 0, 0.4736, 0.2541], ["Si", "4a", 0, 0.298, 0.4853], ["Si", "8b", 0.2445, 0.3265, 0.7606], ["O", "4a", 0, 0.4068, 0.4104], ["O", "4a", 0, 0.4068, 0.1016], ["O", "8b", 0.2494, 0.0502, 0.2592], ["N", "4a", 0, 0.2081, 0.35], ["N", "4a", 0, 0.2874, 0.8446], ["N", "8b", 0.246, 0.2893, 0.5881]], "relaxed_in": "r²SCAN", "starting_structure": "a calculated one from the Open Quantum Materials Database"}, "values": {"electron_frohlich_coupling": null, "electron_polaron_binding_meV": null, "electron_polaron_mass_m_e": null, "hole_frohlich_coupling": null, "hole_polaron_binding_meV": null, "hole_polaron_mass_m_e": null, "mean_longitudinal_polar_phonon_meV": null}, "ground_state": {"method": "r²SCAN", "program": "dft", "energy_above_hull_meV_per_atom": 0, "magnetic_order": "none"}, "notes_on_the_results": {"notes": ["A vibration at Γ is imaginary, at 33i cm⁻¹, so the crystal would distort. That vibration's kinetic energy is 76% Ba and 20% O. The model can't be solved with that vibration. ε∞, which doesn't depend on the vibrations, is 3.22."]}, "run_times": {"this_property": ["r²SCAN DFPT Γ-point phonons, permittivity and Born charges with their ground state (28 atoms, 32 k-points, further k-points of its own for the field's response): 57 s on 16 vCPUs (AMD EPYC).", "r²SCAN single point with band energies, 3 runs (28 atoms, 32 k-points): from 11 s (bands at 17 k-points) to 20 s (bands at 56 k-points) on 16 vCPUs (AMD EPYC), summing to 49 s.", "r²SCAN single point with band energies, 2 runs (28 atoms, 32 k-points): 20 s (bands at 7 k-points) and 26 s (bands at 10 k-points) on 4 vCPUs (AMD EPYC).", "Together these used 31 vCPU-minutes."]}}